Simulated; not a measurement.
{"step": "MoO2F2* + Si(CH3)3* → MoO2F* + SiF(CH3)3*", "face": "Mo(110)", "about": "Part of a network of reactions for the thermal atomic layer deposition of Mo on itself. The slab was cut from the crystal at rev-vdW-DF2's lattice (a = 3.149 Å), and is 6.7 Å thick, with its lowest 50% of atoms held. In rev-vdW-DF2's tests of this slab with Cl, CO and an adatom, a finer k-mesh than the energies' moved an energy of adsorption by up to 0.03 eV (1.5%), a wider cell (where the site was the same) by 0.02 eV (0.8%), and more held layers by 0.02 eV (0.9%), where the percentages are of those energies' mean size. ", "method": "Plane-wave PAW DFT in our DFT code. rev-vdW-DF2 made the structures and vibrations, from starts that learned potentials proposed, and r²SCAN+rVV10, optB88-vdW and RPBE are single points on those structures. optB88-vdW is close kin to rev-vdW-DF2, so their agreement shows little, and RPBE has no dispersion, so it binds large fragments too weakly. A star marks what is adsorbed. Each fragment is alone in its cell on a clean face, where a film that grows is crowded and rough. Energies are electronic, with no zero-point energy unless they say so. The slab is Mo64, with its lowest 32 atoms held, in a cell of 1.12 nm² by 25 Å, with a dipole correction. Its k-mesh is 2×2 shifted for structures and 3×3 for energies, which are extrapolated from a Gaussian smearing of 0.2 eV. Each energy had a search for lower electronic states. rev-vdW-DF2's also tested for a magnet, and the other methods have spin only where it found one. Wavenumbers are with the slab held still, so by the reduced mass the stretch of a bond to one of its atoms is too low, by up to about half where that atom is much the lighter. Reactants and products are each at their lowest found, and apart, from runs that aren't among those timed here. For a metal complex that any cycle doses, a whole silane, H2, O2, O3 and N2O, that is only among the forms in which it lands from the gas. Atoms count as bonded within 1.22 times the sum of their covalent radii plus 0.1 Å, and hollows of different stacking aren't told apart.", "search": "The learned potential PET-MAD began 36 scans and 80 guesses with the bonds half made, and refined the lowest. Another learned potential climbed from 32 copies of the lowest tops. DFT tried 2 of the lowest paths, and a lower one may exist. Moves between sites and conformers are taken to be faster than the step. One calculator jumped between all these structures, which is the likely cause of any warning on its trajectory's energy.", "known_errors": ["Against 15 barriers of small molecules on Ru, Rh, Ir and NiAl, derived from measurements (three are those of functionals that match molecular beams, one of them RPBE), the mean absolute error was 0.41 eV (46% of the mean size) in rev-vdW-DF2, 0.50 (55%) in r²SCAN+rVV10, 0.35 (39%) in optB88-vdW and 0.16 (18%) in RPBE. On average rev-vdW-DF2 put the 7 from the gas 0.56 eV (77%) too low, the 5 splittings on the surface 0.29 eV (31%) too low and the 3 recombinations 0.28 eV (22%) too high. In rev-vdW-DF2, 29 differences between them of over 0.2 eV (0.87 on average) were 58% off, and 86% had the right sign. So rev-vdW-DF2 missed our pass mark (0.2 eV and 25%, with differences under 50% off and 85% right in sign). RPBE met it. Trends between faces are barely tested. No measured case had a halogen, a precursor or a large ligand, or was on Mo or a silicide.", "In all 26 whole reactions that were checked against tabulated enthalpies (of metal halides, carbonyls and RuO₄), all four methods put the way from the gaseous precursor to the film too far uphill, by a mean 1.6 to 1.9 eV a molecule (47% to 57% of the mean size). Their spread doesn't show this error, and how it's shared among the steps is unknown.", "A random 162 steps were searched again on PET-MAD alone, about three times as hard and from another seed. In rev-vdW-DF2 its top was over 0.1 eV lower (about 14% of a typical barrier) in 24, and that much higher in 11. Only 10 of the lower ones were converged saddles that lead to the products, and those were at most 0.5 eV lower.", "As a test of the program alone, VASP made r²SCAN+rVV10 single points on the same structures for 1099 steps of smaller fragments without spin. Its barriers differed from our DFT code's by a mean 0.004 eV (0.6% of their mean size), and by at most 0.03."], "outcome": "On the lowest proposed path DFT couldn't converge this step's saddle, so the barrier is only an estimate, which may be too high or too low. The top is no stationary point: DFT relaxed it with its reacting coordinates held where PET-MAD's path was highest, and with springs on any other bond within the adsorbate that was about to part. Its distances from the slab were held too, as a first relaxation slid away from that point or was otherwise unsound. ", "reaction_energy_eV": {"rev-vdW-DF2": 0.29, "r²SCAN+rVV10": 0.33, "optB88-vdW": 0.13, "RPBE": -0.21, "range": "0.54 eV, 225% of their mean size (0.20 eV without RPBE)", "signs": "differ, but only by RPBE's"}, "in_rev-vdW-DF2": {"apart": {"MoO2F2*": "Mo to 4 Mo; O to 3 Mo (×2)", "Si(CH3)3*": "C to 1 Mo (×2); H to 1 Mo (×2); Si to 3 Mo", "MoO2F*": "Mo to 4 Mo; O to 3 Mo (×2)", "SiF(CH3)3*": "F to 1 Mo"}, "at_the_top": {"bonds_to_the_slab_Å": {"Mo1–Mo(s)": [2.4, 2.53, 2.83, 3.27, 3.41], "F2–Mo(s)": [2.12], "O4–Mo(s)": [2.1, 2.11, 2.32], "O5–Mo(s)": [2.06, 2.09, 2.16], "H9–Mo(s)": [2.13], "Si10–Mo(s)": [2.62, 2.77, 2.92], "C15–Mo(s)": [2.33]}, "own_bonds_Å": {"Mo1–F3": 1.91, "Mo1–O4": 2.12, "Mo1–O5": 2.43, "F2–Si10": 1.82, "C6–Si10": 1.92, "Si10–C11": 1.9, "Si10–C15": 2.29}, "bader_charge_e": -2.55, "bader_charges_e": {"Mo1": 1.0, "F2": -0.83, "F3": -0.64, "O4": -1.11, "O5": -1.09, "C6": -0.72, "Si10": 1.89, "C11": -0.68, "C15": -0.49}, "work_function_eV": {"clean": 4.84, "with_it": 4.69}, "d_band_centre_of_the_bonded_atoms_when_clean_eV": -0.21, "largest_move_of_a_slab_atom_Å": 0.25}}, "notes": ["SiF(CH3)3* is taken as it lands from the gas, with no full bond from its Si to the slab. A form with one may be much lower, and may be the one in which it lands on another face.", "Past the top further bonds part, to give MoOF* + SiF(CH3)2* + CH3* + O*, so the path doesn't end at the equation's products, and any backward rate follows only from detailed balance."], "notes_on_the_results": {"doubts": ["The minimum just before the top, with the reactants side by side, lies 0.13 eV below them apart, so the barrier from there is that much higher."]}, "run_times": ["a search for a fragment's poses with the learned potential PET-MAD (69 atoms): 888 s on 16 vCPUs (AMD EPYC).", "a search for a step's saddles with the learned potential PET-MAD (82 atoms): 3,267 s on 16 vCPUs (AMD EPYC).", "rev-vdW-DF2 search for a saddle and its ends in our DFT code, with the learned potential PET-MAD choosing the steps (82 atoms): 3,435 s on 16 vCPUs (AMD EPYC).", "rev-vdW-DF2 relaxation of a slab in our DFT code (64 atoms): 29 s on 16 vCPUs (AMD EPYC).", "rev-vdW-DF2 single point on a slab in our DFT code, with a search for lower electronic states, 3 runs (64 to 82 atoms): 20 to 843 s each on 16 vCPUs (AMD EPYC, Intel Xeon).", "r²SCAN+rVV10 single point on a slab in our DFT code, with a search for lower electronic states, 2 runs (64 to 82 atoms): 142 to 166 s each on 16 vCPUs (AMD EPYC).", "optB88-vdW single point on a slab in our DFT code, with a search for lower electronic states, 2 runs (64 to 82 atoms): 41 to 119 s each on 16 vCPUs (AMD EPYC, Intel Xeon).", "RPBE single point on a slab in our DFT code, with a search for lower electronic states, 2 runs (64 to 82 atoms): 45 to 50 s each on 16 vCPUs (AMD EPYC).", "searches for saddles and their ends with a learned potential, and not DFT (82 atoms): 29 s on one shared H100.", "rev-vdW-DF2 relaxation of a held top in our DFT code, with the learned potential PET-MAD choosing the steps (82 atoms): 283 s on 16 vCPUs (AMD EPYC).", "rev-vdW-DF2 force constants of an adsorbate by finite differences in our DFT code, 3 runs (82 atoms): 433 to 3,180 s each on 16 vCPUs (AMD EPYC, Intel Xeon)."]}